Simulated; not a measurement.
{"formula": "La3CuO6", "space_group": "P2/m", "property": "electronic permittivity and Born charges", "method": {"name": "HSE06 perturbation theory, with the ions held, on the structure from r²SCAN", "program": "dft", "known_error": "In our tests of HSE06 on 19 crystals without moments, the electronic permittivity was typically 2% from the measured one, and at worst 35% too low."}, "notes": ["The indices and the reflectance, at normal incidence, hold well below the gap and above the vibrations, and the polarisability is by Clausius and Mossotti's relation. A single permittivity is a mean over directions, and the single index and the reflectance follow from the mean electronic permittivity. The principal indices are listed lowest first, and the birefringence is their spread.", "Tensors have x along a and y in the plane of a and b, and a Born tensor is that of the atom at its site's listed position, with a row for each direction of the field. An element's sites are numbered in the structure's order.", "The structure's stability wasn't tested in HSE06.", "The remaining notes are on the crystal's structure and ground state.", "In our tests on oxides and fluorides of Cu or Ag that is beyond divalent, the gap in r²SCAN was typically 45 to 65% narrower than HSE06's, which may itself be too wide."], "caution": "Some of these results are doubtful; see the notes after them.", "structure": {"cell": {"a": 3.983, "b": 5.605, "c": 6.849, "beta": 103.64}, "sites": [["La", "1a", 0, 0, 0], ["La", "2n", 0.3857, 0.5, 0.7191], ["Cu", "1c", 0, 0, 0.5], ["O", "2j", 0.5, 0.2546, 0], ["O", "4o", 0.1296, 0.237, 0.3439]], "relaxed_in": "r²SCAN", "starting_structure": "a calculated one, made by putting other elements into a structure from the Materials Project or the Crystallography Open Database and relaxing it with the learned potential PET-OMat"}, "values": {"electronic_permittivity": 4.65, "refractive_index": 2.16, "principal_refractive_indices": [1.981, 2.189, 2.287], "birefringence": 0.306, "reflectance_below_the_gap": 0.134, "electronic_polarisability_Å3_per_formula_unit": 19.5, "electronic_permittivity_tensor": [[4.24, 0, -0.42], [0, 5.23, 0], [-0.42, 0, 4.48]], "born_charges_e": [{"site": "La1", "mean": 4.06, "tensor": [[4.48, 0, -0.55], [0, 3.35, 0], [-0.04, 0, 4.36]]}, {"site": "La2", "mean": 4.32, "tensor": [[3.84, 0, 0.17], [0, 4.89, 0], [0.17, 0, 4.21]]}, {"site": "Cu", "mean": 1.68, "tensor": [[0.93, 0, -0.62], [0, 2.63, 0], [-0.75, 0, 1.48]]}, {"site": "O1", "mean": -2.77, "tensor": [[-2.44, 0, 0.2], [0, -2.79, 0], [-0.03, 0, -3.09]]}, {"site": "O2", "mean": -2.21, "tensor": [[-2.05, -0.33, 0.11], [-0.44, -2.55, 0.61], [0.13, 0.34, -2.02]]}]}, "ground_state": {"method": "r²SCAN", "program": "dft", "energy_above_hull_meV_per_atom": 2, "magnetic_order": "none"}, "notes_on_the_results": {"notes": ["Where the gap without exact exchange is narrow or closed, as it is here, HSE06's electronic permittivity can be far off.", "The remaining notes are on the crystal's structure and ground state.", "The crystal's relaxation began in space group P-1 with 10 atoms in the primitive cell, and ended within 0.03 Å of the higher symmetry of space group P2/m."]}, "run_times": {"this_property": ["HSE06 single point (10 atoms, 60 k-points): 57 s on 16 vCPUs (AMD EPYC).", "HSE06 DFPT permittivity and Born charges with their ground state (10 atoms, 60 k-points): 12 min on 16 vCPUs (AMD EPYC).", "Together these used 3.6 vCPU-hours."]}}